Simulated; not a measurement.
{"formula": "GaN", "space_group": "P6_3mc", "property": "point defect", "of": {"defect": "N on Ga's site"}, "method": {"name": "HSE06 supercell at one k-point, with the atoms relaxed from where r²SCAN left them after a search in PBEsol, and corrected for its size, with r²SCAN's changes of energy in a larger supercell of 140 atoms", "program": "VASP 6.6.1, with our DFT code for the band gap and the permittivities, and pydefect 0.10.1 for the correction", "known_error": "This sort of defect wasn't checked systematically, but donors' levels deeper than 0.1 eV were 0.3 eV from measured ones on average, and anion vacancies' 0.5 eV; those tests had no larger supercell and no relaxation in the hybrid."}, "notes": ["Charges from +2 to 0 were calculated, in a supercell of 72 atoms whose images lie 9.5 Å apart. There, at one mean-value k-point, away from Γ, VASP relaxed nine defect structures with PBEsol, and then, with r²SCAN, the best at each charge that the defect held. A relaxation stops, often at its first step in the second functional, once it is predicted to gain under 4 meV more in the first or 8 meV in the second, and that gain is counted. One that runs out of steps may have up to 50 meV left. The size correction (after Kumagai and Oba) uses a static permittivity of 9.6 to 10.6 by axis.", "Only the nearest neighbours are listed, so longer bonds may be left out.", "The remaining notes are on the crystal's structure and ground state.", "The gap in r²SCAN is typically 20 to 30% too narrow, by our tests."], "caution": "Some of these results are doubtful; see the notes after them.", "values": {"host_band_gap_eV": 3.2, "stable_charges": null, "transition_levels": [{"charges": "+2/+1", "above_valence_band_eV": 0.8, "below_conduction_band_eV": 2.39}, {"charges": "+1/0", "above_valence_band_eV": 2.03, "below_conduction_band_eV": 1.17}], "capture_of_a_carrier": {"charge_before": 0, "captures": "hole", "zero_phonon_line_eV": 2.03, "relaxation_energy_eV": 0.73, "mean_phonon_energy_meV": 56, "huang_rhys_factor": 13.0, "classical_barrier_to_nonradiative_capture_eV": 0.59, "emission_peak_if_radiative_eV": 1.3, "emission_width_at_300_K_eV": 0.53}}, "structure": {"cell": {"a": 3.183, "c": 5.183}, "sites": [["Ga", "2b", "1/3", "2/3", 0], ["N", "2b", "1/3", "2/3", 0.3768]], "relaxed_in": "r²SCAN", "starting_structure": "a calculated one from the Materials Project"}, "ground_state": {"method": "r²SCAN", "program": "our DFT code", "energy_above_hull_meV_per_atom": 0, "magnetic_order": "none"}, "notes_on_the_results": {"notes": ["VASP then relaxed the perfect cell and three of the defect's structures in HSE06, on the same lattice. The perfect cell's atoms hardly moved. The valence-band top is the perfect cell's highest level, moved by r²SCAN's step from its k-point to the true top, and the gap of 3.2 eV is HSE06's by our DFT code.", "The study in r²SCAN has these doubts. A separate search, for the crystal's doping limits, found this defect lower in the first supercell, with a formation energy at the valence-band top of 11.29 eV at a charge of −1, 14.94 eV at −2 and 17.92 eV at −3. So which charges are stable isn't settled, nor is any level or energy that this undercuts. The hybrid started only from its structures, so a level beside a charge of −1, −2 and −3 isn't settled here either.", "With r²SCAN, VASP also relaxed the states that are stable or nearly so in a larger supercell, of 140 atoms whose images lie 12.2 Å apart, and corrected them likewise. That changed their energies by −0.31 eV at +2, +0.06 eV at +1 and +0.17 eV at 0. HSE06 wasn't run in that cell, and its energies at those charges are given the same changes. A still larger cell might move a level by up to as much again, either way.", "As the Fermi level rises through the gap, the defect's charge seems to go from +2 to +1, then 0. (+2/+1) lies 0.80 eV above the valence-band top and 2.39 eV below the conduction-band bottom. (+1/0) lies 2.03 eV above the valence-band top and 1.17 eV below the conduction-band bottom. No negative state was found to be stable in the gap.", "Counting from the valence-band top, the study from r²SCAN's energies, in the same gap, has (+2/+1) at 0.74 eV; (+1/0) at 1.94 eV.", "At a charge of +2, it has 4 N at 1.55 to 1.57 Å, where Ga had 4 N at 1.95 Å. At a charge of +1, with one unpaired electron and 55% of the atoms' spin on one N, it has 3 N at 1.44 Å, where Ga had 4 N at 1.95 Å, and lies 0.5 Å off the site. At a charge of 0, it has 3 N at 1.53 to 1.56 Å, where Ga had 4 N at 1.95 Å.", "The defect's own relaxation in HSE06 gained 0.00 eV at +2, 0.09 eV at +1 and 0.01 eV at 0.", "At a charge of 0 the defect can capture a hole from the valence-band top, which frees 2.03 eV. The atoms then move, by 1.8 amu^½ Å in mass-weighted distance, and give 0.73 eV to phonons, so the emission peaks at 1.30 eV. Of that relaxation, 0.18 eV is the correction for the cell's size, mostly for the ions' polarisation beyond it. The motion and its forces are only those within the cell. By the forces that set off that motion, the phonons' mean energy is 56 meV, and so the Huang–Rhys factor is 13. That makes the band 0.47 eV wide at half its height in the cold, and 0.53 eV at 300 K. The two states' parabolas cross 0.59 eV up, which is the classical barrier to capture without light. Any error in HSE06's gap passes into these energies. Stiff modes rule the phonons' mean energy, so the Huang–Rhys factor is a lower bound. In our one test, HSE06 put the emission of C in GaN 0.6 eV too low.", "No run was made at a negative charge, since the search stops where PBEsol shows no level of the defect's own for more electrons, so such a state isn't ruled out.", "HSE06 often makes so wide a gap too narrow, by a few tenths of an eV or, in the widest, by over 2 eV, so levels may lie further from one edge or both than is given, and one just inside the true gap may be missed."]}, "run_times": {"this_property": ["Our DFT code, r²SCAN single point (4 atoms, 245 k-points): 5 s on 4 vCPUs (AMD EPYC).", "Our DFT code, HSE06 single point (4 atoms, 245 k-points): 9 s on 16 vCPUs (AMD EPYC).", "Our DFT code, r²SCAN single point with band energies (4 atoms, 486 k-points, bands at 4 k-points): 3 s on 4 vCPUs (AMD EPYC).", "Our DFT code, r²SCAN DFPT Γ-point phonons, permittivity and Born charges with their ground state (4 atoms, 486 k-points, 486-point k-mesh for the density and further k-points of its own for the field's response): 17 s on 4 vCPUs (AMD EPYC).", "pydefect, finite-size charge corrections, 12 runs: 2 to 3 s each on 4 vCPUs (AMD EPYC), summing to 25 s.", "Its runs, timed or not, include those on the perfect crystal, and the semilocal search for the defect's structures."]}}